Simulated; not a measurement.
{"formula": "SrMgP2O7", "space_group": "P2_1/c", "property": "relaxed structure and formation energy", "method": {"name": "r²SCAN", "program": "dft", "known_error": "On oxides and halides in our tests, it missed measured formation enthalpies by 0.07 eV per atom and volumes by 1% on average. Its competing phases and elements may have used one too. Put on one zero, their energies agreed within 0.13 meV per atom in nine of ten, but about one magnetic run in fifty ended in another state."}, "notes": ["A learned potential took the relaxation's first steps, and DFT finished it. No distortion of lower symmetry was looked for, except any that an order of spins or orbitals brings, so the crystal may be unstable against one.", "The hull is built from a list of measured and predicted phases of these elements, in the same method. Most of those were relaxed by a learned potential and then loosely by DFT, which in a few left the potential's cell as it was.", "A label such as P1 counts that element's sites, in the structure's order.", "The formation energy is relative to fcc Sr (ferromagnetic in r²SCAN, unlike the real metal; the moments lower that metal by about 8 meV per Sr atom), hcp Mg, black P (measured enthalpies usually start from red P or else from white P, which lies higher) and O₂ molecules.", "Our list of phases has no other structure of this formula, so none was compared.", "The gap in r²SCAN is typically 20 to 30% too narrow, by our tests."], "structure": {"cell": {"a": 5.312, "b": 8.291, "c": 13.748, "beta": 112.15}, "sites": [["Sr", "4e", 0.0077, 0.1609, 0.2213], ["Mg", "4e", 0.2854, 0.6493, 0.6089], ["P", "4e", 0.3355, 0.2, 0.02], ["P", "4e", 0.4218, 0.0352, 0.6672], ["O", "4e", 0.1081, 0.1892, 0.9123], ["O", "4e", 0.203, 0.0635, 0.7109], ["O", "4e", 0.2748, 0.0966, 0.1007], ["O", "4e", 0.312, 0.6165, 0.7642], ["O", "4e", 0.3239, 0.1143, 0.5526], ["O", "4e", 0.3797, 0.668, 0.4773], ["O", "4e", 0.4734, 0.6409, 0.1534]], "relaxed_in": "r²SCAN", "before_relaxation": {"source": "a measured one from the Crystallography Open Database", "space_group": "P2_1/c", "cell": {"a": 5.305, "b": 8.305, "c": 13.72, "beta": 112.24}, "sites": [["Sr", "4e", 0.0057, 0.1602, 0.2211], ["Mg", "4e", 0.2874, 0.6493, 0.609], ["P", "4e", 0.3331, 0.2001, 0.0199], ["P", "4e", 0.4213, 0.0357, 0.6672], ["O", "4e", 0.1069, 0.1885, 0.9118], ["O", "4e", 0.2063, 0.0652, 0.7126], ["O", "4e", 0.2725, 0.0957, 0.1], ["O", "4e", 0.3123, 0.6158, 0.7652], ["O", "4e", 0.3199, 0.1157, 0.553], ["O", "4e", 0.3813, 0.6691, 0.4767], ["O", "4e", 0.4702, 0.6393, 0.1533]]}}, "values": {"formation_energy_eV_per_atom": -2.905, "energy_above_hull_meV_per_atom": 0, "cohesive_energy_eV_per_atom": 5.65, "band_gap_eV": 6.26, "gap_is_direct": true, "least_direct_gap_eV": 6.26, "density_g_per_cm3": 3.39, "volume_Å3_per_atom": 12.75, "magnetic_order": "none", "dimensions_of_bonding": 3, "is_polar": false, "nearest_neighbours_Å": {"P–O": 1.51, "Mg–O": 1.98, "Sr–O": 2.52}, "neighbours": {"Sr": "8 O at 2.52 to 2.77 Å [1 more O at 3.37 Å]", "Mg": "5 O at 1.98 to 2.10 Å [distorted MgO₅ square pyramid]", "P1 and P2": "4 O at 1.51 to 1.61 Å", "O1, O3, O6 and O7": "1 P at 1.51 to 1.53 Å, 1 Mg at 1.98 to 2.06 Å and 1 Sr at 2.61 to 2.77 Å", "O2": "1 P at 1.51 Å and 2 Sr at 2.52 and 2.54 Å", "O4": "1 P at 1.53 Å, 1 Mg at 2.10 Å and 2 Sr at 2.57 and 2.74 Å", "O5": "2 P at 1.60 and 1.61 Å (129° apart)"}, "shortest_distances_of_other_pairs_Å": {"Sr–Mg": 3.59}, "lowest_mixture_of_other_formulas": [{"formula": "SrMg3(P2O7)2", "space_group": "P2_1/c", "share_of_atoms": 0.667, "formation_energy_eV_per_atom": -2.845, "structure_is_by_analogy": true}, {"formula": "Sr2P2O7", "space_group": "Pnma", "share_of_atoms": 0.333, "formation_energy_eV_per_atom": -3.023, "structure_is_from": "the Materials Project"}], "energy_above_that_mixture_meV_per_atom": 0}, "measured": ["Measured at an unlisted temperature: a = 5.305 Å, b = 8.305 Å, c = 13.720 Å and β = 112.24° (Acta Crystallographica E, 2001; COD 2200814). The relaxed volume is 0.2% larger. In the measured cell, the relaxed fractional coordinates put every atom within 0.03 Å of its measured place.", "Measured: volume 12.72 Å³/atom (293 K, diffraction)."], "notes_on_the_results": {"notes": ["Through its 8 O, Sr shares edges with 2 Sr, 2 Mg and 1 P, and corners with 2 Mg and 6 P. Through its 5 O, Mg shares edges with 2 Sr, and corners with 2 Sr and 5 P. Through its 4 O, P1 shares corners with 3 Sr, 3 Mg and 1 P (P–O–P 129°). Through its 4 O, P2 shares an edge with 1 Sr, and corners with 3 Sr, 2 Mg and 1 P (P–O–P 129°).", "The relaxed crystal is itself among the listed phases, one from the Materials Project, and the Materials Project or the COD lists a sample in its space group.", "No moments survive from a start with parallel spins.", "The band gap is direct, at Γ."]}, "run_times": {"relaxation_and_ground_state": ["The learned potential PET-MAD, first guess at the structure, which DFT may not use (44 atoms): 16 s on 4 vCPUs (AMD EPYC).", "r²SCAN single point, 2 runs (44 atoms): 16 s (24 k-points, spin-polarised) and 17 s (72 k-points) on 16 vCPUs (AMD EPYC).", "r²SCAN relaxation (44 atoms, 24 k-points, 6 steps): 17 s on 16 vCPUs (AMD EPYC).", "r²SCAN single point with band energies, 2 runs (44 atoms, 24 k-points): 14 s (bands at 11 k-points) and 29 s (bands at 50 k-points) on 16 vCPUs (AMD EPYC).", "Together these used 26 vCPU-minutes."]}}